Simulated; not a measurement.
{"formula": "RaYbSi4N7", "space_group": "P6_3mc", "property": "relaxed structure and formation energy", "method": {"name": "r²SCAN", "program": "dft", "known_error": "On compounds other than oxides and halides in our tests, it missed measured formation enthalpies by 0.06 eV per atom and volumes by 1.6% on average."}, "notes": ["A learned potential took the relaxation's first steps, and DFT finished it. No distortion of lower symmetry was looked for, except any that an order of spins or orbitals brings, so the crystal may be unstable against one.", "The values with spin–orbit coupling rest on a further run, with no atom moved and the spins started along c. All the others leave it out.", "The hull is built from a list of measured and predicted phases of these elements, in the same method. Most of those were relaxed by a learned potential and then loosely by DFT, which in a few left the potential's cell as it was.", "A label such as Si1 counts that element's sites, in the structure's order.", "The formation energy is relative to bcc Ra, fcc Yb, diamond Si and N₂ molecules.", "Our list of phases has no other structure of this formula, so none was compared.", "Nearly all the compounds of Ra from which the hull is built are copies of like elements' compounds, so a missing competing phase is likelier than usual.", "r²SCAN binds trivalent Yb too weakly, by about 0.6 eV for each Yb atom beyond its usual error, and divalent YbCl₂ by 0.4, in our tests against measurement. It also puts Yb's filled 4f levels too high, which narrows the gap of a compound of divalent Yb or closes it.", "Radium has no stable isotope, so this crystal is radioactive.", "Its gap is called direct or indirect in the zone of the magnetic cell, which is twice as large as the crystal's primitive cell and folds its bands.", "Beside the open 4f shell of trivalent Ce, Eu or Yb, the gap in r²SCAN usually opens at the 4f levels, and was 4 to 8 times too narrow in our tests on five oxides.", "r²SCAN can choose the wrong magnetic order, or give one to a crystal that really has none."], "caution": "Some of these results are doubtful; see the notes after them.", "values": {"formation_energy_eV_per_atom": -1.361, "energy_above_hull_meV_per_atom": 0, "cohesive_energy_eV_per_atom": 5.64, "band_gap_eV": 0.48, "gap_is_direct": false, "least_direct_gap_eV": 0.51, "density_g_per_cm3": 6.46, "volume_Å3_per_atom": 12.05, "magnetic_order": "antiferromagnetic", "kind_of_order_is_decided_in_this_method": true, "net_moment_μB_per_formula_unit": 0.0, "formation_energy_with_spin_orbit_eV_per_atom": -1.37, "band_gap_with_spin_orbit_eV": 0.52, "dimensions_of_bonding": 3, "is_polar": true, "nearest_neighbours_Å": {"Si–N": 1.71, "Yb–N": 2.31, "Ra–N": 3.0}, "neighbours": {"Ra": "12 N (3 at 3.00, 6 at 3.03 and 3 at 3.06 Å) [RaN₁₂ anticuboctahedron]", "Yb": "6 N (3 at 2.31 and 3 at 2.33 Å) [YbN₆ octahedron]", "Si1": "4 N (3 at 1.71 and 1 at 1.89 Å) [SiN₄ tetrahedron, uneven bonds]", "Si2": "4 N (1 at 1.72, 2 at 1.73 and 1 at 1.98 Å) [SiN₄ tetrahedron, uneven bonds, angles 105 to 111°]", "N1": "4 Si (1 at 1.89 and 3 at 1.98 Å)", "N2 and N3": "2 Si at 1.71 to 1.73 Å (113 to 117° apart), 1 Yb at 2.31 to 2.33 Å and 2 Ra at 3.00 to 3.06 Å"}, "shortest_distances_of_other_pairs_Å": {"Si–Si": 2.89, "Yb–Si": 3.49, "Ra–Si": 3.53, "Ra–Yb": 3.69}, "lowest_mixture_of_other_formulas": [{"formula": "RaSi7N10", "space_group": "Pc", "share_of_atoms": 0.577, "formation_energy_eV_per_atom": -1.335, "structure_is_by_analogy": true}, {"formula": "Yb2SiN3", "space_group": "Cmce", "share_of_atoms": 0.231, "formation_energy_eV_per_atom": -1.574, "structure_is_by_analogy": true}, {"formula": "RaSiN2", "space_group": "Cmce", "share_of_atoms": 0.179, "formation_energy_eV_per_atom": -1.263, "structure_is_by_analogy": true}, {"formula": "N2", "space_group": "Pa-3", "share_of_atoms": 0.013, "formation_energy_eV_per_atom": -0.016, "structure_is_from": "the Materials Project"}], "energy_above_that_mixture_meV_per_atom": 0}, "structure": {"cell": {"a": 6.055, "c": 9.87}, "sites": [["Ra", "2b", "1/3", "2/3", 0], ["Yb", "2b", "1/3", "2/3", 0.3741], ["Si", "2a", 0, 0, 0.4523], ["Si", "6c", 0.1743, 0.8257, 0.6844], ["N", "2a", 0, 0, 0.261], ["N", "6c", 0.1533, 0.8467, 0.5117], ["N", "6c", 0.4881, 0.5119, 0.7378]], "relaxed_in": "r²SCAN", "before_relaxation": {"source": "a guess, made by putting other elements into another crystal's structure, with its cell estimated from like compounds, by learned potentials and a fit to DFT's volumes", "space_group": "P6_3mc", "cell": {"a": 6.061, "c": 9.853}, "sites": [["Ra", "2b", "1/3", "2/3", 0], ["Yb", "2b", "1/3", "2/3", 0.3732], ["Si", "2a", 0, 0, 0.4506], ["Si", "6c", 0.174, 0.826, 0.6834], ["N", "2a", 0, 0, 0.2593], ["N", "6c", 0.1537, 0.8463, 0.5099], ["N", "6c", 0.4887, 0.5113, 0.737]]}}, "notes_on_the_results": {"notes": ["Through its 12 N, Ra shares faces with 4 Yb, edges with 12 Si, and corners with 12 Ra. Through its 6 N, Yb shares faces with 4 Ra, and corners with 12 Si. Through its 4 N, each Si shares edges with 3 Ra, and corners with 3 Yb and 6 Si (Si–N–Si 106 to 117°).", "The relaxed crystal is itself among the listed phases, one built by analogy with a form of BaYbSi₄N₇.", "Spin–orbit coupling changes the gap by at most a third, and on average narrows the direct gaps by under a third of the least one, so the bands are taken not to be inverted by it. Its band edges weren't searched for again with spin–orbit coupling, so its gap with that may be too wide."]}, "run_times": {"relaxation_and_ground_state": ["The learned potential PET-MAD, first guess at the structure, which DFT may not use (26 atoms): 12 s on 4 vCPUs (AMD EPYC).", "r²SCAN single point, 5 runs (26 atoms): from 79 s (144 k-points, light settings) to 3.2 min (48 k-points, spin-polarised, light settings) on 4 vCPUs (Intel Xeon), summing to 10 min.", "r²SCAN single point, 14 runs (spin-polarised): from 65 s (26 atoms, 144 k-points, light settings) to 12 min (52 atoms, 60 k-points) on 16 vCPUs, summing to 63 min.", "r²SCAN relaxation, 5 runs (spin-polarised): from 2.2 min (26 atoms, 144 k-points, 9 steps) to 29 min (52 atoms, 60 k-points, 9 steps) on 16 vCPUs, summing to 57 min.", "r²SCAN relaxation (52 atoms, 45 k-points, spin-polarised, 7 steps): 16 min on 32 vCPUs (AMD EPYC).", "r²SCAN relaxation, with its SCF unconverged (52 atoms, 45 k-points, spin-polarised, 6 steps): 16 min on 16 vCPUs (AMD EPYC).", "r²SCAN single point with band energies, 3 runs (52 atoms, spin-polarised): from 3.7 min (24 k-points, bands at 14 k-points) to 11 min (60 k-points, bands at 68 k-points) on 16 vCPUs (Intel Xeon), summing to 20 min.", "r²SCAN+SOC single point with band energies (52 atoms, 24 k-points, bands at 14 k-points): 15 min on 16 vCPUs (AMD EPYC).", "Together these used 55 vCPU-hours."]}}